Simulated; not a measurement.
{"material": "amorphous SiO₂/largely crystalline HfO₂ with an oxide layer of 75% Y and 25% Lu", "family": "dipole layers between amorphous silica and largely crystalline hafnia", "design": {"dopant": "Y", "codopant": "Lu", "share": 25}, "added_cations_1e14_per_cm2": {"Lu": 1.81, "Y": 5.44}, "method": "Learned potentials made this structure. NEP89 quenched the two films, and PET-MAD relaxed them, and then, with every mass set to 25 u, melted the middle of the stack at 5000 K, held it at 3200 K for 4.5 ps, cooled it to 1400 K in 9 ps and then to 100 K, and relaxed it. r²SCAN at 500 eV (PAW, Γ point, dipole correction) then relaxed it for up to 12 steps, towards 0.12 eV/Å. Atoms tagged 0 stayed where the potentials put them, and those tagged 2 moved as one body. The undoped stacks' and crystalline oxides' values were calculated beforehand in the DFT code, with the same PAW files. A threshold shift is the vacuum step of a blank, which is the same stack with a layer of HfO₂, less this stack's.", "check_against_measurements": "This method missed its check: for six elements, differences between mean shifts were 0.32 V off, where 0.25 was allowed and predicting no change gives 0.44. That supports a large change's direction, and not its size. The other quantities are unchecked. No measured shift was compared for Lu. Measured with Y alone, in other stacks: −0.14 V for 0.1 nm of its oxide, and −0.22 V for 0.7 nm (Zheng et al., IEEE Transactions on Electron Devices, 2022).", "limits": "There is no silicon channel, gate metal or fixed charge, and the layer was put at the interface by hand. The potentials have no explicit long-range electrostatics. PET-MAD's energies favour large dipoles more than r²SCAN's do, so it probably exaggerates differences between layers. The slab's free faces can set its gap. The melt's height is fixed by an assumed volume for each oxide, which the added thickness mostly repeats.", "note": "This is one small glass. Its step scatters from glass to glass by 0.6 to 1.2 V, depending on the layer, so only the mean of many is a prediction. A state's shares are as the DFT code divides it among the atoms, and another division would give other shares.", "zero_of_the_shifts": "The blank only adds HfO₂ to HfO₂, which should shift nothing, yet its vacuum step lies 0.26 ± 0.05 V from that of the stack with no layer, for an unknown cause. So the zero of these shifts is unsure by about that much, and those from the blank were mostly more negative than the measured ones.", "threshold_shift_of_all_cells_V": {"mean": -0.288, "standard_error": 0.077, "cells": 128, "mean_from_the_stack_with_no_layer": -0.024}, "r2SCAN": {"vacuum_step_hafnia_less_silica_eV": -0.587, "slab_gap_eV": 4.282, "highest_filled_state_shares": {"O": 0.93, "Si": 0.0, "Hf": 0.03, "Y": 0.01, "Lu": 0.02}, "lowest_empty_state_shares": {"O": 0.61, "Si": 0.1, "Hf": 0.13, "Y": 0.14, "Lu": 0.02}, "threshold_shift_V": -0.841, "largest_force_left_eV_per_angstrom": 0.315, "dopants": {"Lu": {"effective_coordination_number": 5.9, "oxygen_bond_angstrom": 2.232, "share_of_its_oxygens_on_Si": 0.54, "share_of_its_oxygens_on_Hf": 0.46}, "Y": {"effective_coordination_number": 5.21, "oxygen_bond_angstrom": 2.27, "share_of_its_oxygens_on_Si": 0.56, "share_of_its_oxygens_on_Hf": 0.52}}, "Si_O_Si_bridges": 40, "oxygens_on_one_Si": 16, "O_O_bonds": 0}, "structure_from_the_learned_potentials": {"cell_angstrom": [10.5, 10.5, 29.0], "elements": "O Si Si Si O O O Si O O O Si Si O Si O Si Si Si O Si O O Si O O O Si Si O O O O O Si O O Si O O Si O O O O Si O O Si O O O O Si O Si O O O Si Si O O Si O O O O O O O O O O O O O O O Hf O O O Hf O O O Hf O O Hf O Hf O O O O Hf O O O Hf O O Hf O O Hf Hf Hf O O O Hf O Hf O O O O O Hf Hf Hf Hf O O O Hf Hf O O Hf O O O Hf Hf Hf O Hf O O O Y O O Y O O O Y O Y Lu Y Y O O O O Lu O O", "tags": "00111100000110111001000110100110001110100111110011010100111110001101111012212111111212121221211121122221122121122121221212122111122212221121222111111111111111111111", "positions_angstrom": [[3.377, 3.662, 5.773], [4.443, 4.417, 6.757], [7.142, 6.539, 8.924], [5.692, 10.153, 12.194], [4.84, 6.486, 11.816], [1.421, 8.042, 12.204], [4.053, 10.207, 8.221], [3.452, 9.07, 7.218], [10.32, 10.194, 5.586], [0.429, 7.787, 6.87], [9.6, 4.135, 7.084], [2.899, 6.99, 15.383], [4.138, 0.243, 9.759], [0.727, 4.237, 5.129], [2.513, 2.808, 13.725], [5.473, 10.23, 10.588], [10.488, 8.568, 12.754], [1.226, 7.245, 8.218], [0.24, 4.218, 8.203], [4.172, 2.771, 13.78], [5.361, 7.169, 6.701], [0.87, 9.965, 8.041], [9.397, 2.346, 5.096], [9.47, 8.523, 9.923], [0.551, 1.16, 10.066], [4.699, 8.564, 6.314], [0.015, 2.944, 11.865], [9.644, 3.925, 5.497], [10.428, 0.563, 8.716], [0.409, 9.999, 13.435], [9.251, 10.022, 9.28], [4.219, 6.012, 6.634], [7.773, 5.666, 7.728], [6.551, 6.678, 5.709], [1.204, 2.197, 11.109], [2.174, 1.735, 12.398], [5.786, 3.835, 11.931], [0.819, 9.331, 6.541], [1.727, 2.376, 15.05], [2.749, 7.837, 8.056], [1.814, 3.294, 5.976], [8.237, 7.532, 9.546], [4.299, 1.892, 9.779], [3.718, 9.633, 18.153], [5.979, 1.179, 12.799], [5.648, 2.745, 13.116], [6.019, 4.172, 6.364], [0.948, 5.666, 8.314], [9.886, 4.301, 11.189], [0.245, 5.59, 11.482], [9.992, 1.498, 7.463], [9.435, 8.645, 11.545], [1.41, 1.772, 5.565], [3.588, 3.327, 9.632], [2.364, 9.515, 6.09], [7.235, 5.285, 6.219], [3.119, 6.719, 13.799], [2.054, 3.179, 10.137], [0.403, 7.859, 9.493], [7.918, 4.413, 13.416], [5.371, 5.176, 11.096], [4.112, 3.984, 8.281], [5.928, 7.349, 8.229], [10.37, 1.303, 5.882], [6.508, 5.501, 10.011], [6.982, 3.166, 13.989], [1.483, 3.366, 7.574], [4.389, 9.521, 12.976], [2.843, 10.295, 10.557], [9.931, 3.92, 9.576], [3.901, 4.614, 10.602], [8.346, 4.826, 5.102], [1.881, 4.146, 19.88], [3.664, 5.466, 22.087], [0.163, 0.215, 22.084], [8.932, 1.645, 20.185], [7.163, 7.994, 21.897], [3.755, 4.464, 18.233], [7.06, 1.779, 18.186], [3.684, 8.301, 19.831], [5.4, 6.855, 20.311], [5.411, 1.627, 20.216], [3.643, 1.667, 18.268], [0.164, 3.992, 23.473], [0.493, 9.566, 17.912], [8.912, 2.698, 23.844], [9.068, 4.108, 19.866], [1.913, 1.329, 22.366], [1.93, 9.432, 20.056], [5.413, 7.951, 23.852], [3.664, 3.991, 23.469], [9.058, 6.201, 16.551], [5.415, 1.328, 22.367], [3.796, 6.991, 18.277], [1.944, 1.609, 20.252], [7.017, 9.633, 18.178], [3.662, 2.74, 21.883], [8.383, 6.784, 14.907], [6.836, 9.267, 12.873], [1.917, 5.139, 23.903], [3.663, 0.213, 22.081], [8.913, 6.584, 22.384], [1.913, 2.698, 23.837], [5.446, 4.112, 20.122], [2.013, 5.655, 18.48], [8.914, 10.395, 23.9], [0.164, 5.468, 22.091], [7.168, 8.315, 19.768], [0.162, 9.248, 23.479], [2.021, 0.37, 18.617], [5.543, 10.497, 16.292], [5.414, 2.697, 23.839], [0.156, 2.744, 21.886], [9.019, 5.609, 18.492], [5.414, 5.138, 23.902], [0.221, 8.29, 19.749], [0.154, 7.995, 21.898], [8.911, 7.952, 23.859], [2.019, 6.853, 20.216], [7.162, 2.742, 21.884], [7.181, 4.585, 18.297], [8.913, 1.331, 22.369], [7.239, 3.022, 19.749], [5.416, 6.58, 22.38], [7.165, 3.99, 23.472], [8.996, 9.318, 19.808], [5.404, 9.424, 20.0], [7.061, 5.82, 13.648], [5.432, 0.502, 18.473], [3.664, 9.247, 23.476], [7.166, 5.467, 22.089], [1.915, 10.394, 23.898], [0.212, 2.931, 19.696], [5.412, 10.393, 23.898], [1.911, 7.952, 23.851], [8.915, 5.14, 23.904], [5.417, 5.572, 18.735], [3.686, 3.033, 19.766], [7.164, 9.246, 23.478], [0.258, 4.353, 17.84], [1.914, 6.581, 22.381], [7.164, 0.213, 22.084], [3.661, 7.991, 21.895], [8.797, 6.822, 20.137], [2.306, 5.948, 11.997], [8.949, 10.488, 15.98], [9.896, 7.807, 14.101], [5.339, 7.476, 13.655], [1.981, 4.287, 13.411], [0.275, 6.848, 18.396], [2.218, 8.443, 15.53], [8.91, 0.385, 18.242], [6.732, 7.11, 18.146], [7.126, 10.428, 14.926], [5.417, 8.429, 16.974], [0.311, 9.415, 15.69], [0.605, 4.246, 15.59], [6.959, 8.148, 15.292], [9.191, 4.689, 14.389], [2.043, 5.832, 16.201], [8.398, 4.309, 11.867], [2.41, 9.933, 12.513], [4.517, 7.025, 15.707], [0.395, 1.623, 18.183]]}, "structure_after_r2SCAN": {"cell_angstrom": [10.5, 10.5, 29.0], "elements": "O Si Si Si O O O Si O O O Si Si O Si O Si Si Si O Si O O Si O O O Si Si O O O O O Si O O Si O O Si O O O O Si O O Si O O O O Si O Si O O O Si Si O O Si O O O O O O O O O O O O O O O Hf O O O Hf O O O Hf O O Hf O Hf O O O O Hf O O O Hf O O Hf O O Hf Hf Hf O O O Hf O Hf O O O O O Hf Hf Hf Hf O O O Hf Hf O O Hf O O O Hf Hf Hf O Hf O O O Y O O Y O O O Y O Y Lu Y Y O O O O Lu O O", "tags": "00111100000110111001000110100110001110100111110011010100111110001101111012212111111212121221211121122221122121122121221212122111122212221121222111111111111111111111", "positions_angstrom": [[3.377, 3.662, 5.773], [4.443, 4.417, 6.757], [7.178, 6.565, 8.906], [5.997, 10.247, 12.03], [5.17, 6.51, 11.714], [1.74, 8.14, 12.065], [4.053, 10.207, 8.221], [3.452, 9.07, 7.218], [10.32, 10.194, 5.586], [0.429, 7.787, 6.87], [9.6, 4.135, 7.084], [3.464, 7.5, 15.135], [4.256, 0.266, 9.758], [0.727, 4.237, 5.129], [2.912, 2.914, 13.719], [5.625, 10.173, 10.45], [10.763, 8.554, 12.61], [1.226, 7.245, 8.218], [0.24, 4.218, 8.203], [4.56, 2.76, 13.742], [5.361, 7.169, 6.701], [0.87, 9.965, 8.041], [9.397, 2.346, 5.096], [9.492, 8.554, 9.891], [0.599, 1.126, 10.073], [4.699, 8.564, 6.314], [0.32, 2.894, 11.878], [9.644, 3.925, 5.497], [10.428, 0.563, 8.716], [0.516, 9.939, 13.411], [9.231, 10.044, 9.253], [4.219, 6.012, 6.634], [7.773, 5.666, 7.728], [6.551, 6.678, 5.709], [1.464, 2.033, 11.127], [2.419, 1.772, 12.538], [6.18, 3.921, 11.998], [0.819, 9.331, 6.541], [2.224, 2.672, 15.147], [2.749, 7.837, 8.056], [1.814, 3.294, 5.976], [8.237, 7.588, 9.536], [4.608, 1.881, 9.681], [4.627, 10.301, 17.887], [6.36, 1.279, 12.523], [6.04, 2.754, 13.095], [6.019, 4.172, 6.364], [0.948, 5.666, 8.314], [10.238, 4.275, 11.227], [0.695, 5.517, 11.398], [9.992, 1.498, 7.463], [9.617, 8.655, 11.493], [1.41, 1.772, 5.565], [3.802, 3.264, 9.655], [2.364, 9.515, 6.09], [7.235, 5.285, 6.219], [3.656, 6.918, 13.658], [2.297, 3.0, 10.134], [0.401, 7.868, 9.46], [8.304, 4.424, 13.574], [5.636, 5.134, 11.09], [4.112, 3.984, 8.281], [5.928, 7.349, 8.229], [10.37, 1.303, 5.882], [6.707, 5.423, 9.949], [7.4, 3.09, 13.993], [1.483, 3.366, 7.574], [4.772, 9.613, 12.899], [3.005, 10.555, 10.739], [10.043, 3.901, 9.623], [4.172, 4.494, 10.676], [8.346, 4.826, 5.102], [2.768, 4.832, 19.683], [4.575, 6.179, 21.878], [1.074, 0.928, 21.875], [9.825, 2.334, 19.962], [8.073, 8.707, 21.688], [4.636, 5.15, 18.036], [7.952, 2.448, 17.96], [4.567, 9.017, 19.622], [6.32, 7.556, 20.101], [6.314, 2.308, 19.983], [4.537, 2.346, 18.03], [1.075, 4.705, 23.264], [1.36, 10.212, 17.735], [9.823, 3.412, 23.635], [9.925, 4.814, 19.743], [2.824, 2.042, 22.158], [2.839, 10.162, 19.814], [6.323, 8.664, 23.643], [4.575, 4.704, 23.26], [9.992, 6.976, 16.402], [6.326, 2.041, 22.158], [4.676, 7.657, 18.102], [2.842, 2.299, 20.004], [7.843, 10.306, 17.999], [4.573, 3.453, 21.674], [8.843, 6.836, 14.881], [7.223, 9.379, 12.579], [2.828, 5.852, 23.694], [4.574, 0.926, 21.872], [9.824, 7.297, 22.175], [2.824, 3.411, 23.628], [6.348, 4.788, 19.91], [2.897, 6.332, 18.314], [9.825, 11.108, 23.692], [1.075, 6.181, 21.882], [8.028, 9.011, 19.561], [1.073, 9.961, 23.27], [2.885, 1.074, 18.332], [6.534, 10.97, 15.889], [6.324, 3.41, 23.63], [1.067, 3.457, 21.676], [9.896, 6.291, 18.364], [6.325, 5.851, 23.693], [1.117, 9.019, 19.561], [1.065, 8.708, 21.689], [9.822, 8.665, 23.65], [2.884, 7.569, 20.002], [8.073, 3.455, 21.675], [8.092, 5.267, 18.066], [9.824, 2.045, 22.16], [8.137, 3.684, 19.536], [6.326, 7.293, 22.171], [8.076, 4.704, 23.263], [9.869, 10.01, 19.565], [6.264, 10.131, 19.828], [7.397, 5.792, 13.8], [6.33, 1.169, 18.263], [4.574, 9.96, 23.267], [8.076, 6.18, 21.88], [2.826, 11.107, 23.688], [1.069, 3.606, 19.51], [6.323, 11.106, 23.689], [2.822, 8.665, 23.642], [9.826, 5.853, 23.696], [6.307, 6.246, 18.558], [4.569, 3.701, 19.547], [8.074, 9.959, 23.269], [1.054, 5.032, 17.756], [2.824, 7.294, 22.172], [8.075, 0.926, 21.875], [4.572, 8.704, 21.686], [9.709, 7.533, 19.945], [2.698, 6.082, 11.936], [9.696, 10.583, 15.883], [10.276, 7.526, 13.782], [5.903, 7.644, 13.437], [2.454, 4.428, 13.392], [1.158, 7.617, 18.135], [2.629, 8.902, 14.989], [9.778, 1.025, 17.954], [7.612, 7.777, 17.923], [8.053, 10.638, 14.511], [6.22, 9.034, 16.709], [0.683, 9.047, 15.955], [1.273, 4.595, 15.551], [7.623, 8.394, 15.017], [9.535, 4.719, 14.636], [2.684, 6.424, 16.102], [8.828, 4.417, 12.043], [2.686, 9.95, 12.824], [5.029, 7.778, 15.486], [1.245, 2.32, 17.963]]}, "run_times": ["melt and quench of 2 cells with the learned potential PET-MAD, 64 runs (164 atoms): 2,551 to 5,134 s each on 4 vCPUs (AMD EPYC, Intel Xeon).", "r²SCAN relaxation, 128 runs (164 atoms): 140 to 786 s each on 16 vCPUs (AMD EPYC, Intel Xeon).", "HSE06 single point, 4 runs (164 atoms): 558 to 772 s each on 16 vCPUs (AMD EPYC)."]}